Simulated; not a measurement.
{"formula": "Ti6Co5Zn", "space_group": "Immm", "property": "relaxed structure and formation energy", "method": {"name": "r²SCAN", "program": "dft", "known_error": "On magnetic metals in our tests, it missed measured formation enthalpies by 0.08 eV per atom and volumes by 2% on average. Its competing phases and elements may have used any of our builds. Put on one zero, their energies agreed within 0.13 meV per atom in nine of ten, but about one magnetic run in fifty ended in another state."}, "notes": ["A learned potential took the relaxation's first steps, and DFT finished it. No distortion of lower symmetry was looked for, except any that an order of spins or orbitals brings, so the crystal may be unstable against one.", "The hull is built from a list of measured and predicted phases of these elements, in the same method. Most of those were relaxed by a learned potential and then loosely by DFT, which in a few left the potential's cell as it was.", "In our tests the cohesive energies of 22 transition metals missed by 0.4 eV per atom on average, and a compound carries its elements' errors in proportion.", "The states at the Fermi level are averaged over about 0.1 eV.", "A label such as Ti1 counts that element's sites, in the structure's order.", "The formation energy is relative to ω-Ti (lower in r²SCAN than its usual form), ferromagnetic fcc Co (lower in r²SCAN than its usual form) and hcp Zn.", "Our list of phases has no other structure of this formula, so none was compared.", "r²SCAN puts the magnetic metals Cr, Fe and Co too low in energy beside many of their compounds, so one that has been made can seem unstable, most of all where that element is among its competing phases. In our tests, the formation energies of CoSb, Co₂P, Zr₂Co, HfCo₂, FeGe, FeSi and Cr₃Si lay about 0.1 to 0.2 eV per atom above measured ones, but those of Pt's alloys with Cr or Fe (CrPt₃, FePt, FePt₃ and Fe₃Pt) lay about as far below.", "r²SCAN can give a metal moments that are too large, or that the real one lacks, and can choose the wrong order."], "values": {"formation_energy_eV_per_atom": -0.352, "energy_above_hull_meV_per_atom": 32, "cohesive_energy_eV_per_atom": 4.79, "band_gap_eV": 0.0, "states_at_fermi_level_per_eV_per_atom": 0.59, "unenhanced_sommerfeld_coefficient_mJ_per_K2_per_mol_of_atoms": 1.39, "density_g_per_cm3": 6.54, "volume_Å3_per_atom": 13.69, "magnetic_order": "ferromagnetic", "kind_of_order_is_decided_in_this_method": true, "net_moment_μB_per_formula_unit": 4.29, "dimensions_of_bonding": 3, "is_polar": false, "nearest_neighbours_Å": {"Ti–Co": 2.58, "Ti–Zn": 2.64}, "neighbours": {"Ti1": "6 Co (2 at 2.58, 2 at 2.59 and 2 at 2.61 Å), 2 Zn at 2.64 Å and 6 Ti (1 at 2.93, 4 at 3.03 and 1 at 3.11 Å)", "Ti2": "7 Co at 2.59 to 2.63 Å, 1 Zn at 2.65 Å and 6 Ti at 2.96 to 3.06 Å", "Co1": "8 Ti (4 at 2.58 and 4 at 2.63 Å), 4 Co at 3.02 Å and 2 Zn at 3.02 Å", "Co2": "8 Ti (4 at 2.59 and 4 at 2.60 Å) and 6 Co (4 at 3.02 and 2 at 3.03 Å)", "Co3": "8 Ti (2 at 2.60, 2 at 2.61 and 4 at 2.62 Å), 2 Zn at 2.99 Å and 4 Co (2 at 3.02 and 2 at 3.03 Å)", "Zn": "8 Ti (4 at 2.64 and 4 at 2.65 Å) and 6 Co (4 at 2.99 and 2 at 3.02 Å)"}, "lowest_mixture_of_other_formulas": [{"formula": "TiCo", "space_group": "Pm-3m", "share_of_atoms": 0.833, "formation_energy_eV_per_atom": -0.408, "structure_is_from": "the Materials Project"}, {"formula": "TiZn", "space_group": "P4/mmm", "share_of_atoms": 0.167, "formation_energy_eV_per_atom": -0.263, "structure_is_by_analogy": true}], "energy_above_that_mixture_meV_per_atom": 32}, "structure": {"cell": {"a": 4.258, "b": 6.04, "c": 12.772}, "sites": [["Ti", "4g", 0, 0.2426, 0], ["Ti", "8l", 0, 0.253, 0.3307], ["Co", "2b", 0, 0.5, 0.5], ["Co", "4i", 0, 0, 0.1672], ["Co", "4j", 0.5, 0, 0.3358], ["Zn", "2c", 0.5, 0.5, 0]], "relaxed_in": "r²SCAN", "before_relaxation": {"source": "a calculated one from the Alexandria database", "space_group": "Immm", "cell": {"a": 4.221, "b": 6.097, "c": 12.66}, "sites": [["Ti", "4g", 0, 0.2408, 0], ["Ti", "8l", 0, 0.2541, 0.3301], ["Co", "2b", 0, 0.5, 0.5], ["Co", "4i", 0, 0, 0.1691], ["Co", "4j", 0.5, 0, 0.3366], ["Zn", "2c", 0.5, 0.5, 0]]}}, "run_times": {"relaxation_and_ground_state": ["The learned potential PET-OMat, first guess at the structure, which DFT may not use (12 atoms): 9 s on 4 vCPUs (AMD EPYC).", "r²SCAN single point, 8 runs (12 atoms): from 17 s (72 k-points, spin-polarised) to 62 s (243 k-points, spin-polarised, light settings) on 4 vCPUs (Intel Xeon), summing to 4.8 min.", "r²SCAN single point, 25 runs (spin-polarised): from 7 s (12 atoms, 320 k-points, light settings) to 1.7 min (24 atoms, 288 k-points) on 16 vCPUs, summing to 14 min.", "r²SCAN relaxation, 5 runs (spin-polarised): from 41 s (12 atoms, 243 k-points, 6 steps) to 2.3 min (48 atoms, 81 k-points, 6 steps) on 16 vCPUs, summing to 5.2 min.", "r²SCAN single point with band energies (12 atoms, 576 k-points, bands at 210 k-points, spin-polarised): 19 s on 16 vCPUs (AMD EPYC).", "Together these used 5.4 vCPU-hours."]}}